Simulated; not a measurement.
{"formula": "VRu2Be", "space_group": "P4/mmm", "property": "orbital make-up of the electronic states", "method": {"name": "r²SCAN, with Löwdin's projections of the states", "program": "our DFT code", "known_error": "In our tests on 61 crystals, our DFT code and VASP agreed within 0.05 eV on a centre and 1 point on a share nine times in ten, but another choice of orbitals often changes a share by 10 to 60% of itself, and typically moves a centre by 0.1 eV, or by 0.3 for an early metal's d and 0.7 for a metal's p."}, "notes": ["Our DFT code projects the states on free atoms' orbitals, made orthogonal by Löwdin's method, and our own script averages over energy, so counts and shares are approximate.", "A shell's centre is the mean energy of the middle 80% of its filled states, over all its element's atoms, and its marks are the means around their 10% and 90% points. Its count includes its share of the bonds, so a formally empty shell has one too.", "Energies are from the Fermi level, and states are counted down to −12 eV, or −17 for V 3d. A shell may have gaps between its marks, so its centre is a mean and needn't be a level. Weight in a distant band can pull a mark far out, and the centre too.", "Densities of states are of both spins, and are converged to about 5%, except beside narrow peaks and in dips. Those at the Fermi level are averaged over about 0.1 eV, so beside a steep edge they take in its tail.", "The rest of the states lies in shells that aren't named, such as most elements' outer s, or in no orbital, as between the atoms. Most metals' empty p shells aren't projected on, so their neighbours' counts and shares take in part of that weight."], "values": {"filled_shells": {"V 3d": {"electrons_per_atom": 3.7, "centre_eV": -2.59, "lower_mark_eV": -4.5, "upper_mark_eV": -0.7}, "Ru 4d": {"electrons_per_atom": 7.3, "centre_eV": -2.68, "lower_mark_eV": -4.8, "upper_mark_eV": -0.6}}, "states_at_the_fermi_level_per_eV_per_atom": 0.49, "mean_states_per_eV_per_atom_in_ranges_from_the_fermi_level": {"−1.5 to 0 eV": 0.97, "−0.3 to 0 eV": 0.69, "0 to 0.3 eV": 0.35, "0 to 1.5 eV": 0.57}, "shares_at_the_fermi_level_percent": {"Ru 4d": 64, "V 3d": 16, "the rest": 20}, "states_at_the_fermi_level_per_eV_per_atom_of_its_element": {"V 3d": 0.32, "Ru 4d": 0.63}}, "structure": {"cell": {"a": 2.923, "c": 5.639}, "sites": [["V", "1a", 0, 0, 0], ["Ru", "2h", 0.5, 0.5, 0.2621], ["Be", "1b", 0, 0, 0.5]], "relaxed_in": "r²SCAN", "starting_structure": "a calculated one from the Open Quantum Materials Database"}, "ground_state": {"method": "r²SCAN", "program": "our DFT code", "energy_above_hull_meV_per_atom": 0, "magnetic_order": "none"}, "notes_on_the_results": {"notes": ["Within 1.5 eV of the Fermi level the density of states, per eV and atom and averaged over about 0.1 eV, is highest (1.19) at −1.00 eV. Within 1.5 eV of the Fermi level it is lowest (0.21) at +0.35 eV."]}, "run_times": {"this_property": ["Our DFT code, r²SCAN single point with density of states (4 atoms, 1,008 k-points, 5,808-point k-mesh for the density of states): 15 s on 4 vCPUs (Intel Xeon)."]}}